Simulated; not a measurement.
{"formula": "Ti2ZnC", "space_group": "R-3m", "property": "optical response and colour of a metal", "method": {"name": "r²SCAN", "program": "dft", "known_error": "In our tests on 21 metals, its reflectance near 633 nm missed the measured one by 4 percentage points in the median, but by 19 to 28 in copper, TiN and AuAl₂, and in an earlier test by 38 in VN."}, "notes": ["The spectrum is that of independent particles, without local fields or spin–orbit coupling. The free electrons' damping isn't calculated, but taken as 0.1 eV. The transitions between bands are smeared by 0.1 eV, and their lifetimes, which would smooth peaks and dips, are left out.", "A reflectance is a flat surface's at normal incidence, and the colour is that of its mirror reflection in daylight. They and ε are means over polarisations. The film is free-standing and has that mean ε, and the sunlight is AM1.5G. The sphere is far smaller than the wavelength, and a value for a range is a mean over photon energy. The dip is the lowest clear local minimum from 390 to 750 nm, and its place is only rough.", "The lowest plasmon is taken as the first energy at which ε₁ rises through zero with an ε₂ under 2, or under 5 if that zero is sharp. The strongest peak of energy loss can lie far higher. Over 8 eV ε₁ often grazes zero, so the plasmon can be many eV wide, and another zero could have counted. Its energy hasn't been tested against measurement."], "caution": "The crystal's structure or ground state is in some doubt; see the notes after the results.", "structure": {"cell": {"a": 3.045, "c": 20.241}, "sites": [["Ti", "6c", 0, 0, 0.2237], ["Zn", "3a", 0, 0, 0], ["C", "3b", 0, 0, 0.5]], "relaxed_in": "r²SCAN", "starting_structure": "a calculated one from the Alexandria database"}, "values": {"unscreened_plasma_energy_of_free_electrons_eV": 3.67, "least_unscreened_plasma_energy_over_polarisations_eV": 3.08, "polarisation_of_plasmon_and_onset": "across c", "lowest_plasmon_eV": 16.21, "interband_onset_eV": null, "reflectance_percent": {"450 nm": 48, "550 nm": 43, "633 nm": 47, "650 nm": 47}, "permittivity_at_633_nm": {"ε1": 2.4, "ε2": 15}, "dip_in_reflectance": {"wavelength_nm": 520, "reflectance_percent": 41}, "interband_ε2": {"0.5 eV": 23, "0.75 eV": 29, "1 eV": 32, "1.25 eV": 42, "1.5 eV": 22, "2 eV": 15, "3 eV": 15, "5 eV": 8.2}, "colour_CIELAB": {"L*": 72, "a*": 6, "b*": -4, "C*": 7}, "sunlight_absorbed_by_an_opaque_piece_percent": 47, "daylight_through_a_10_nm_film_percent": 32, "width_of_hyperbolic_range_eV": 0.0, "absorption_of_a_small_sphere_in_water_um2_per_um3": {"400 to 700 nm": 14, "700 to 1350 nm": 5.5}, "mean_interband_ε2_from_800_to_2500_nm": 31}, "ground_state": {"method": "r²SCAN", "program": "dft", "energy_above_hull_meV_per_atom": 35, "magnetic_order": "none"}, "notes_on_the_results": {"notes": ["The free electrons' plasma energy is 3.67 eV (3.9 across c and 3.1 along c). The plasmon is given for light polarised across c, where the crystal conducts best. That polarisation's ε₁ first rises through zero at 0.62 eV, but with an ε₂ of 39 that is too damped to count as a plasmon. The lowest zero that is sharp, or has little loss, is the plasmon at 16.21 eV.", "Up to 8 eV, the mean ε₂ of the transitions between bands has local peaks of 44 at 1.2 eV, 17 at 2.8 eV and 13 at 5.8 eV. For light polarised across c, the ε₂ of the transitions between bands is already over 1 at 0.3 eV, the lowest energy that is looked at, so no onset is given. A clear window, in which it stays under 1 just above the plasmon, is looked for only where the plasmon lies under 5 eV.", "At 633 nm, by axis, ε is 3.9 + 17i across c and −0.40 + 12i along c.", "Between 0.5 and 5 eV, a small sphere of it in water absorbs with its most prominent peak at 4.83 eV, where its cross-section for each volume is 54 μm² per μm³ and ε is −0.50 + 7.3i for the polarisation that absorbs most. The sphere's plasmon needs ε₁ near −3.5 and a small ε₂.", "From 4.14 eV to 4.75 eV, ε₁ is negative for one polarisation and positive for another, and that is the widest of several such stretches. But to count as hyperbolic it has to be larger in size than ε₂ in both, and no such range is 0.05 eV wide. Within that stretch it comes nearest at 4.43 eV, where ε is −3.3 + 11i across c and 3.9 + 13i along c.", "The remaining notes are on the crystal's structure and ground state.", "Learned potentials relaxed some other structures of this formula and put them higher, and DFT didn't calculate them, so one may still be lower."]}, "run_times": {"this_property": ["r²SCAN single point with independent-particle optics (4 atoms, 1,323 k-points, 49 bands, k·p interpolation between the k-points): 32 s on 4 vCPUs (Intel Xeon)."]}}